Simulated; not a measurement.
{"formula": "Na3Pu2SnS6", "space_group": "C2/m", "property": "relaxed structure and formation energy", "method": {"name": "r²SCAN", "program": "dft", "known_error": "On compounds of Pa to Cm in our tests, with or without rVV10, it missed over 50 measured formation enthalpies by 0.07 to 0.08 eV per atom and 147 volumes by 2.2% on average."}, "notes": ["A learned potential took the relaxation's first steps, and DFT finished it. No distortion of lower symmetry was looked for, except any that an order of spins or orbitals brings, so the crystal may be unstable against one.", "The values with spin–orbit coupling rest on a further run, with no atom moved and the spins started along c. All the others leave it out. With Pa to Cm we haven't tested the coupling's effect on the formation energy against measurement, and it can differ much between functionals and between programs.", "The hull is built from a list of measured and predicted phases of these elements, in the same method. Most of those were relaxed by a learned potential and then loosely by DFT, which in a few left the potential's cell as it was.", "In our tests the cohesive energies of Th to Cm missed by up to 1 eV per atom.", "The density takes Pu's mass number as 244.", "A label such as Na1 counts that element's sites, in the structure's order.", "Our list of phases has no other structure of this formula, so none was compared.", "A partly filled 5f shell has several states in r²SCAN, and a calculation can end in one that is up to 0.1 eV per atom above the lowest, with another gap and another ranking of the magnetic orders.", "The moments on plutonium are the spins alone, without the orbital moment, which opposes the spin and is usually as large or larger. The real moments on plutonium, and their order, may be quite different, or they may vanish. With five 5f electrons plutonium's real moment is about 1 μB at most, and with six it is zero, so a larger spin here doesn't mean a larger real moment.", "Plutonium has no stable isotope, so this crystal is radioactive.", "r²SCAN can give a metal moments that are too large, or that the real one lacks, and can choose the wrong order."], "caution": "Some of these results are doubtful; see the notes after them.", "structure": {"cell": {"a": 7.127, "b": 12.17, "c": 6.946, "beta": 109.53}, "sites": [["Na", "2a", 0, 0, 0], ["Na", "4g", 0, 0.3386, 0], ["Pu", "4h", 0, 0.1669, 0.5], ["Sn", "2d", 0, 0.5, 0.5], ["S", "4i", 0.2329, 0, 0.7323], ["S", "8j", 0.2484, 0.1742, 0.271]], "relaxed_in": "r²SCAN", "before_relaxation": {"source": "a calculated one from the Alexandria database", "space_group": "C2/m", "cell": {"a": 7.057, "b": 12.228, "c": 6.989, "beta": 109.79}, "sites": [["Na", "2a", 0, 0, 0], ["Na", "4g", 0, 0.3385, 0], ["Pu", "4h", 0, 0.167, 0.5], ["Sn", "2d", 0, 0.5, 0.5], ["S", "4i", 0.2262, 0, 0.7282], ["S", "8j", 0.249, 0.1752, 0.274]]}}, "values": {"formation_energy_eV_per_atom": -1.57, "energy_above_hull_meV_per_atom": 21, "cohesive_energy_eV_per_atom": 4.13, "band_gap_eV": 0.0, "states_at_fermi_level_per_eV_per_atom": 0.39, "unenhanced_sommerfeld_coefficient_mJ_per_K2_per_mol_of_atoms": 0.92, "density_g_per_cm3": 5.08, "volume_Å3_per_atom": 23.66, "magnetic_order": "ferromagnetic", "kind_of_order_is_decided_in_this_method": false, "net_moment_μB_per_formula_unit": 9.0, "formation_energy_with_spin_orbit_eV_per_atom": -1.57, "band_gap_with_spin_orbit_eV": 0.0, "states_at_fermi_level_with_spin_orbit_per_eV_per_atom": 0.46, "dimensions_of_bonding": 3, "is_polar": false, "nearest_neighbours_Å": {"Pu–S": 2.75, "Na–S": 2.88, "Sn–S": 2.88}, "neighbours": {"Na1": "6 S (2 at 2.88 and 4 at 2.99 Å) [NaS₆ octahedron, angles 87 to 93°]", "Na2": "6 S (2 at 2.91, 2 at 2.93 and 2 at 3.01 Å) [NaS₆ octahedron, angles 85 to 96°]", "Pu": "6 S (4 at 2.75 and 2 at 2.77 Å) [PuS₆ octahedron, angles 84 to 94°]", "Sn": "6 S (2 at 2.88 and 4 at 2.89 Å) [SnS₆ octahedron, angles 84 to 96°]", "S1": "2 Pu at 2.77 Å, 3 Na (1 at 2.88 and 2 at 2.93 Å) and 1 Sn at 2.88 Å", "S2": "2 Pu at 2.75 Å, 1 Sn at 2.89 Å and 3 Na (1 at 2.91, 1 at 2.99 and 1 at 3.01 Å)"}, "shortest_distances_of_other_pairs_Å": {"Na–Na": 3.93, "Na–Sn": 3.99}, "lowest_mixture_of_other_formulas": [{"formula": "NaPuS2", "space_group": "R-3m", "share_of_atoms": 0.667, "formation_energy_eV_per_atom": -1.938, "structure_is_by_analogy": true}, {"formula": "Na2SnS3", "space_group": "C2/c", "share_of_atoms": 0.25, "formation_energy_eV_per_atom": -1.033, "structure_is_by_analogy": true}, {"formula": "SnS", "space_group": "Pnma", "share_of_atoms": 0.083, "formation_energy_eV_per_atom": -0.488, "structure_is_from": "the Materials Project"}], "energy_above_that_mixture_meV_per_atom": 21}, "notes_on_the_results": {"notes": ["The states at the Fermi level are averaged over about 0.1 eV. Its bands overlap so little that this average may be what gives it most of them, so they and the Sommerfeld coefficient are only rough.", "Through its 6 S, each Na shares edges with 6 Na, 4 Pu and 2 Sn, and corners with 4 Pu and 2 Sn. Through its 6 S, Pu shares edges with 6 Na, 3 Pu and 3 Sn, and corners with 6 Na. Through its 6 S, Sn shares edges with 6 Na and 6 Pu, and corners with 6 Na.", "The formation energy is relative to bcc Na, distorted δ-Pu (not its usual form, antiferromagnetic in r²SCAN, unlike the real metal), grey Sn and orthorhombic S₈.", "The magnetic order is undecided, since the lowest states are too close to rank with confidence.", "Any gap is under 0.05 eV, as the valence and conduction bands touch or nearly do. r²SCAN puts the filled 5f levels of plutonium too high and the empty ones too low, which can close a gap, and then makes its magnetic order unreliable."]}, "run_times": {"relaxation_and_ground_state": ["The learned potential PET-OMat, first guess at the structure, which DFT may not use (12 atoms): 7 s on 4 vCPUs (AMD EPYC).", "r²SCAN single point (12 atoms, 36 k-points, spin-polarised): 70 s on 4 vCPUs (Intel Xeon).", "r²SCAN single point, 19 runs (spin-polarised): from 23 s (12 atoms, 120 k-points, light settings) to 3.5 min (24 atoms, 90 k-points, light settings) on 16 vCPUs (Intel Xeon), summing to 20 min.", "r²SCAN relaxation (12 atoms, 135 k-points, spin-polarised, 6 steps): 2.9 min on 16 vCPUs (Intel Xeon).", "r²SCAN single point with band energies, 3 runs (12 atoms, 288 k-points, spin-polarised): from 1.7 min (bands at 35 k-points) to 2.8 min (bands at 224 k-points) on 16 vCPUs (Intel Xeon), summing to 7.2 min.", "r²SCAN single point with density of states (12 atoms, 80 k-points, 640-point k-mesh for the density of states, spin-polarised): 55 s on 16 vCPUs (Intel Xeon).", "r²SCAN+SOC single point with density of states (12 atoms, 80 k-points, 640-point k-mesh for the density of states): 8.3 min on 16 vCPUs (Intel Xeon).", "Together these used 10 vCPU-hours."]}}